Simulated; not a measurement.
{"formula": "Zr2Ru4Ga3", "space_group": "C2/m", "property": "relaxed structure and formation energy", "method": {"name": "r²SCAN", "program": "dft", "known_error": "On alloys and other crystals with few anions or none in our tests, it missed measured formation enthalpies by 0.05 eV per atom and volumes by 1.5% on average. Its competing phases and elements may have used any of our builds. Put on one zero, their energies agreed within 0.13 meV per atom in nine of ten, but about one magnetic run in fifty ended in another state."}, "notes": ["A learned potential took the relaxation's first steps, and DFT finished it. No distortion of lower symmetry was looked for, except any that an order of spins or orbitals brings, so the crystal may be unstable against one.", "The hull is built from a list of measured and predicted phases of these elements, in the same method. Most of those were relaxed by a learned potential and then loosely by DFT, which in a few left the potential's cell as it was.", "In our tests the cohesive energies of 22 transition metals missed by 0.4 eV per atom on average, and a compound carries its elements' errors in proportion.", "The states at the Fermi level are averaged over about 0.1 eV.", "A label such as Ru1 counts that element's sites, in the structure's order.", "The formation energy is relative to ω-Zr (lower in r²SCAN than its usual form), hcp Ru and α-Ga.", "Our list of phases has no other structure of this formula, so none was compared."], "caution": "Some of these results are doubtful; see the notes after them.", "values": {"formation_energy_eV_per_atom": -0.538, "energy_above_hull_meV_per_atom": 65, "cohesive_energy_eV_per_atom": 5.55, "band_gap_eV": 0.0, "states_at_fermi_level_per_eV_per_atom": 0.39, "unenhanced_sommerfeld_coefficient_mJ_per_K2_per_mol_of_atoms": 0.91, "density_g_per_cm3": 9.49, "volume_Å3_per_atom": 15.48, "magnetic_order": "ferromagnetic", "kind_of_order_is_decided_in_this_method": false, "net_moment_μB_per_formula_unit": 0.32, "dimensions_of_bonding": 3, "is_polar": false, "nearest_neighbours_Å": {"Ga–Ga": 2.44, "Ru–Ga": 2.53, "Zr–Ru": 2.66}, "neighbours": {"Zr": "7 Ru at 2.66 to 2.86 Å and 7 Ga at 2.91 to 3.26 Å", "Ru1": "6 Ga at 2.56 to 2.90 Å, 3 Ru (1 at 2.56 and 2 at 3.19 Å) and 3 Zr (2 at 2.74 and 1 at 2.86 Å)", "Ru2": "4 Ga (1 at 2.53, 2 at 2.68 and 1 at 2.82 Å), 4 Zr (1 at 2.66, 2 at 2.75 and 1 at 2.77 Å) and 5 Ru (2 at 3.09, 1 at 3.14 and 2 at 3.19 Å)", "Ga1": "8 Ru (4 at 2.68, 2 at 2.81 and 2 at 2.82 Å) and 6 Zr (4 at 3.11 and 2 at 3.26 Å)", "Ga2": "3 Ga (1 at 2.44 and 2 at 3.15 Å), 6 Ru at 2.53 to 2.90 Å and 4 Zr (1 at 2.91, 2 at 2.93 and 1 at 3.24 Å)"}, "lowest_mixture_of_other_formulas": [{"formula": "ZrRu3Ga2", "space_group": "P-3m1", "share_of_atoms": 0.667, "formation_energy_eV_per_atom": -0.549, "structure_is_by_analogy": true}, {"formula": "ZrRuGa", "space_group": "P-62m", "share_of_atoms": 0.333, "formation_energy_eV_per_atom": -0.709, "structure_is_by_analogy": true}], "energy_above_that_mixture_meV_per_atom": 65}, "structure": {"cell": {"a": 7.997, "b": 4.354, "c": 8.061, "beta": 97.01}, "sites": [["Zr", "4i", 0.3112, 0, 0.7744], ["Ru", "4i", 0.039, 0, 0.3507], ["Ru", "4i", 0.349, 0, 0.1075], ["Ga", "2a", 0, 0, 0], ["Ga", "4i", 0.3595, 0, 0.4223]], "relaxed_in": "r²SCAN", "before_relaxation": {"source": "a calculated one from the Alexandria database", "space_group": "C2/m", "cell": {"a": 8.047, "b": 4.387, "c": 8.147, "beta": 96.77}, "sites": [["Zr", "4i", 0.3121, 0, 0.7748], ["Ru", "4i", 0.0368, 0, 0.3495], ["Ru", "4i", 0.3483, 0, 0.1071], ["Ga", "2a", 0, 0, 0], ["Ga", "4i", 0.3579, 0, 0.4225]]}}, "notes_on_the_results": {"notes": ["The magnetic order is undecided, since the lowest states are too close to rank with confidence. DFT often gives a metal weak moments that the real one lacks, so this one's may not be real."]}, "run_times": {"relaxation_and_ground_state": ["The learned potential PET-MAD, first guess at the structure, which DFT may not use (9 atoms): 13 s on 4 vCPUs (AMD EPYC).", "r²SCAN single point, 2 runs (9 atoms): 10 s (256 k-points, light settings) and 15 s (72 k-points, spin-polarised) on 4 vCPUs (AMD EPYC).", "r²SCAN single point, 14 runs: from 9 s (9 atoms, 256 k-points, spin-polarised, light settings) to 49 s (18 atoms, 128 k-points, spin-polarised, light settings) on 16 vCPUs, summing to 6.3 min.", "r²SCAN relaxation, 2 runs (9 atoms): 19 s (640 k-points, 5 steps) and 39 s (300 k-points, spin-polarised, 9 steps) on 16 vCPUs (AMD EPYC).", "r²SCAN single point with band energies (9 atoms, 640 k-points, bands at 458 k-points, spin-polarised): 38 s on 16 vCPUs (AMD EPYC).", "Together these used 2.1 vCPU-hours."]}}